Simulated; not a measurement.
{"formula": "TiMn3Rh4", "space_group": "P4/mmm", "property": "magnetocrystalline anisotropy and orbital moments", "method": {"name": "r²SCAN with spin–orbit coupling, in the projected form, by second variation, summed by tetrahedra", "program": "dft", "known_error": "On 20 ferromagnetic metals in our tests, given their measured structures and orders, it had the measured easy direction for 16 and the anisotropy constant within a factor of two for 10, but another order can reverse its sign. r²SCAN has no unique form for spins that can tilt. On 60 random magnets with small cells, in the DFT code but with smearing, older PAW data and coarser k-meshes, the spin–orbit part in its multicollinear form, which we trust less, differed from the projected form's by a median of 21%, and had the other sign for 6. In the projected form, second variation came within 10% of self-consistent runs for 56 of the 58 of those that had both."}, "notes": ["These values belong to the calculated collinear order, which may well not be the real one, and another order would have others.", "The anisotropy is for 0 K, and includes the dipolar energy. We haven't tested the orbital moments against measurements.", "The remaining notes are on the crystal's structure and ground state.", "r²SCAN can give a metal moments that are too large, or that the real one lacks, and can choose the wrong order.", "r²SCAN's large moments on Mn made several metals' volumes over 5% too large in our tests."], "structure": {"cell": {"a": 3.075, "c": 12.02}, "sites": [["Ti", "1a", 0, 0, 0], ["Mn", "1b", 0, 0, 0.5], ["Mn", "2g", 0, 0, 0.2548], ["Rh", "2h", 0.5, 0.5, 0.1207], ["Rh", "2h", 0.5, 0.5, 0.3756]], "relaxed_in": "r²SCAN", "starting_structure": "a calculated one from the Alexandria database"}, "values": {"anisotropy_constant_MJ_per_m3": -2.41, "anisotropy_energy_meV_per_magnetic_atom": -0.57, "easy_plane_at_right_angles_to": "c", "direction_is_clear_of_the_k_point_error": true, "orbital_moments_μB": {"spins along c": {"Mn1": 0.021, "Mn2": 0.015, "Rh1": 0.02, "Rh2": 0.008}, "spins along a": {"Mn1": 0.018, "Mn2": 0.018, "Rh1": 0.019, "Rh2": 0.002}}}, "ground_state": {"method": "r²SCAN", "program": "dft", "energy_above_hull_meV_per_atom": 27, "magnetic_order": "antiferromagnetic"}, "notes_on_the_results": {"notes": ["In the calculated order, spins are parallel out to 5.90 Å, and opposed in all of the Mn2–Mn2 pairs at 6.12 Å and in none of the Mn1–Mn1 pairs at 6.15 Å. An element's sites are numbered as they come in the structure. The real crystal's pattern can be another.", "Spin–orbit coupling is added to the collinear state by second variation. In r²SCAN the spin moments within atomic spheres are Mn1 ±3.79, Mn2 ±3.93, Rh1 ±0.43, Rh2 ±0.54 μB. The magnetic atoms are taken to be those of Mn1 and Mn2.", "The spins lie in the plane at right angles to c. Along c they cost 0.57 meV per magnetic atom more, so K = −2.41 MJ/m³, to within about 0.10 from the k-points and how they are summed.", "In meV per magnetic atom, the energy along a less that along c is made of −0.293 from spin–orbit coupling in second variation with smearing, −0.047 from removing the smearing and −0.229 from the dipolar fields between the atoms (without a sample's shape). Half the change in each element's spin–orbit energy is Ti +0.011, Mn −0.023, Rh −0.278. That splits what two elements cause together equally between them, and would add up to the first part if second order were exact.", "Orbital moments are means over a site's atoms, projected on orthogonalised (Löwdin) atomic orbitals, in second variation, and positive where parallel to the atom's spin.", "The dipolar part is summed over the spin density of the run without spin–orbit coupling. It leaves out each atom's field on itself, taking an atom to be all the points that lie nearest to it.", "In its projected form, r²SCAN sees the spin density only along the direction that is being tested, so a tilt of the spins away from that direction has no exchange field.", "The finest k-mesh has 1,296 points. The directions' energies are summed on it by tetrahedra, which have no smearing but converge more slowly with the k-mesh. The density, the spin and orbital moments and the elements' shares have a Gaussian smearing of 0.1 eV. The PAW data and the cutoff, of 528 eV, are the defaults of the DFT code."]}, "run_times": {"this_property": ["r²SCAN single point (16 atoms, 162 k-points, spin-polarised): 17 s on 8 vCPUs (Intel Xeon).", "NumPy and SciPy, dipolar sum over the spin density: 6 s on 8 vCPUs (Intel Xeon).", "r²SCAN single point with force-theorem magnetic anisotropy, continued from the converged state, 2 runs (16 atoms, 162 k-points, spin-polarised): 61 s and 3.6 min (1,296-point k-mesh for the non-self-consistent bands) on 8 vCPUs (Intel Xeon).", "Together these used 40 vCPU-minutes."]}}